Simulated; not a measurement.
{"formula": "C7H7IN2O3", "space_group": "P-1", "property": "Bader charges", "method": {"name": "r²SCAN+rVV10, with Bader's analysis of the density", "program": "our DFT code", "known_error": "In our tests on over 100 crystals, our DFT code's and VASP's mean charges of an element differed by 0.01 e in the median, and by about 0.3 e at most, in perchlorates, where our DFT code's match a calculation with all the electrons."}, "notes": ["Sites are numbered by element in the order of the structure's list, and are given only where an element's atoms differ by 0.05 e or more.", "A Bader charge is not an oxidation state: in a salt it's usually smaller, and in an alloy it also counts how the atoms share the space.", "Our own script averages the atoms' charges, and gives any maximum of the density on a bond between two like atoms of a non-metal or metalloid to those atoms.", "The values leave out spin–orbit coupling."], "caution": "The crystal's structure or ground state is in some doubt; see the notes after the results.", "structure": {"cell": {"a": 8.061, "b": 7.979, "c": 8.198, "alpha": 111.59, "beta": 114.09, "gamma": 94.13}, "sites": [["C", "2i", 0.0151, 0.4958, 0.2709], ["C", "2i", 0.0446, 0.3413, 0.7029], ["C", "2i", 0.0757, 0.6657, 0.9104], ["C", "2i", 0.1965, 0.3388, 0.8601], ["C", "2i", 0.225, 0.6602, 0.0668], ["C", "2i", 0.2768, 0.9761, 0.2845], ["C", "2i", 0.2914, 0.4957, 0.0466], ["H", "2i", 0.0285, 0.7797, 0.4392], ["H", "2i", 0.024, 0.7887, 0.9242], ["H", "2i", 0.131, 0.9642, 0.2573], ["H", "2i", 0.3009, 0.0304, 0.1893], ["H", "2i", 0.3711, 0.0686, 0.4395], ["H", "2i", 0.4958, 0.3912, 0.201], ["H", "2i", 0.5036, 0.6169, 0.3323], ["O", "2i", 0.2225, 0.347, 0.411], ["O", "2i", 0.2652, 0.643, 0.5857], ["O", "2i", 0.3208, 0.8004, 0.2521], ["N", "2i", 0.1757, 0.4952, 0.431], ["N", "2i", 0.4361, 0.4988, 0.2046], ["I", "2i", 0.2837, 0.0917, 0.8221]], "relaxed_in": "r²SCAN+rVV10", "starting_structure": "a measured one from the Crystallography Open Database"}, "values": {"mean_charges_e": {"C": 0.26, "H": 0.19, "O": -0.75, "N": -0.51, "I": 0.15}, "charges_of_unlike_sites_e": {"C1": 0.32, "C2": 0.05, "C3": 0.03, "C4": -0.24, "C5": 0.57, "C6": 0.44, "C7": 0.61, "H1": 0.12, "H2": 0.1, "H3": 0.04, "H4": 0.05, "H5": 0.07, "H6": 0.48, "H7": 0.48, "O1": -0.53, "O2": -0.55, "O3": -1.17, "N1": 0.27, "N2": -1.29}, "mean_basin_volumes_Å3": {"C": 9.1, "H": 5.4, "O": 15.6, "N": 11.3, "I": 44.5}}, "ground_state": {"method": "r²SCAN+rVV10", "program": "our DFT code", "energy_above_hull_meV_per_atom": 412, "magnetic_order": "none"}, "notes_on_the_results": {"notes": ["The remaining notes are on the crystal's structure and ground state.", "In our tests on crystals of molecules, so narrow a gap in r²SCAN+rVV10 was typically 25 to 40% narrower than HSE06's, which may itself be too narrow."]}, "run_times": {"this_property": ["Our DFT code, r²SCAN+rVV10 single point with Bader charges (40 atoms, 100 k-points): 37 s on 16 vCPUs (AMD EPYC)."]}}